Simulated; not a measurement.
{"formula": "ScPtSb", "space_group": "F-43m", "property": "point defect", "of": {"defect": "C on Sb's site"}, "method": {"name": "HSE06 supercell at one k-point, with the atoms held where r²SCAN left them after a search in PBEsol, and corrected for its size", "program": "VASP 6.6.1, with our DFT code for the band gap and the permittivities, and pydefect 0.10.1 for the correction", "known_error": "Only two deep acceptors' levels were checked, which were 0.06 and 0.13 eV deeper than measured."}, "notes": ["Charges from +1 to −1 were calculated, in a supercell of 48 atoms whose images lie 11.0 Å apart. There, at one mean-value k-point, away from Γ, VASP relaxed seven defect structures with PBEsol, and then, with r²SCAN, the best at each charge that the defect held. A relaxation stops, often at its first step in the second functional, once it is predicted to gain under 4 meV more in the first or 8 meV in the second, and that gain is counted. One that runs out of steps may have up to 50 meV left. The size correction (after Kumagai and Oba) uses a static permittivity of 18.7.", "This method can miss carriers that trap themselves on low-spin Co in its oxides, so it may miss one on Pt here, and a shallow level may in truth be deep.", "Only the nearest neighbours are listed, so longer bonds may be left out.", "A shallow level's depth isn't the hybrid's own, since the model takes its mass and permittivity from the study in r²SCAN.", "The remaining notes are on the crystal's structure and ground state.", "With spin–orbit coupling a gap in r²SCAN is usually too narrow, so it needn't be nearer the real one than the gap without."], "caution": "The crystal's structure or ground state is in some doubt; see the notes after the results.", "values": {"host_band_gap_eV": 0.94, "stable_charges": [0, -1], "transition_levels": [{"charges": "0/-1", "above_valence_band_eV": 0.02, "below_conduction_band_eV": 0.92, "kind": "shallow acceptor"}]}, "structure": {"cell": {"a": 6.352}, "sites": [["Sc", "4a", 0, 0, 0], ["Pt", "4c", 0.25, 0.25, 0.25], ["Sb", "4b", 0.5, 0.5, 0.5]], "relaxed_in": "r²SCAN", "starting_structure": "a calculated one from the Materials Project"}, "ground_state": {"method": "r²SCAN", "program": "our DFT code", "energy_above_hull_meV_per_atom": 0, "magnetic_order": "none"}, "notes_on_the_results": {"notes": ["VASP then ran HSE06 on three of the defect's structures and on the perfect cell, with the atoms held. Those are the states that were stable in r²SCAN or might become so, and the hybrid hasn't tested any other charge. The valence-band top is the perfect cell's highest level, moved by r²SCAN's step from its k-point to the true top, and the gap of 0.9 eV is HSE06's by our DFT code. These values leave out spin–orbit coupling, which narrows the ground state's gap by 0.16 eV.", "As the Fermi level rises through the gap, the defect's charge goes from 0 to −1. (0/−1) is shallow: no deeper state of its hole was found, and a hydrogen-like model with a calculated band mass of 0.54 free-electron masses binds it by roughly 0.021 eV. No positive state was found to be stable in the gap (though the crossing (+1/−1) lies only 0.10 eV inside the valence band).", "Counting from the valence-band top, the study from r²SCAN's energies, in the same gap, has (0/−1) shallow, about 0.021 eV from the valence-band top by a hydrogen-like model.", "At a charge of −1, it has 4 Pt at 2.66 to 2.72 Å and 6 Sc at 3.02 to 3.06 Å, where Sb had 4 Pt at 2.75 Å and 6 Sc at 3.18 Å.", "The remaining notes are on the crystal's structure and ground state.", "Without spin–orbit coupling, a narrow gap in r²SCAN of a compound of Sb, Te, Hg or Tl can be too wide as well as too narrow."]}, "run_times": {"this_property": ["Our DFT code, r²SCAN single point (3 atoms, 5×5×5 k-mesh): 4 s on 4 vCPUs (Intel Xeon).", "Our DFT code, HSE06 single point (3 atoms, 6×6×6 k-mesh): 6 s on 16 vCPUs (AMD EPYC).", "Our DFT code, r²SCAN single point with band energies (3 atoms, 7×7×7 k-mesh, bands at 4 k-points): 6 s on 4 vCPUs (AMD EPYC).", "Our DFT code, r²SCAN DFPT Γ-point phonons, permittivity and Born charges with their ground state (3 atoms, 7×7×7 k-mesh, further k-points of its own for the field's response): 21 s on 4 vCPUs (Intel Xeon).", "pydefect, finite-size charge corrections, 8 runs: 1 to 3 s each on 4 vCPUs, summing to 16 s.", "Its runs, timed or not, include those on the perfect crystal, and the semilocal search for the defect's structures."]}}